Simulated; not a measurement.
{"formula": "Ca2Zn3InAl4", "space_group": "P-4m2", "property": "Bader charges", "method": {"name": "r²SCAN, with Bader's analysis of the density", "program": "our DFT code", "known_error": "In our tests on over 100 crystals, our DFT code's and VASP's mean charges of an element differed by 0.01 e in the median, and by about 0.3 e at most, in perchlorates, where our DFT code's match a calculation with all the electrons."}, "notes": ["Sites are numbered by element in the order of the structure's list, and are given only where an element's atoms differ by 0.05 e or more.", "A Bader charge is not an oxidation state: in a salt it's usually smaller, and in an alloy it also counts how the atoms share the space.", "Our own script averages the atoms' charges, and gives any maximum of the density on a bond between two like atoms of a non-metal or metalloid to those atoms.", "Electrons between the atoms, as in an electride, count as an atom's unless the density has a maximum there."], "structure": {"cell": {"a": 4.2, "c": 11.469}, "sites": [["Ca", "2g", 0, 0.5, 0.2615], ["Zn", "1a", 0, 0, 0], ["Zn", "2g", 0, 0.5, 0.6346], ["In", "1b", 0.5, 0.5, 0], ["Al", "1c", 0.5, 0.5, 0.5], ["Al", "1d", 0, 0, 0.5], ["Al", "2g", 0, 0.5, 0.8508]], "relaxed_in": "r²SCAN", "starting_structure": "a calculated one from the Alexandria database"}, "values": {"mean_charges_e": {"Ca": 1.38, "Zn": -1.36, "In": -0.93, "Al": 0.56}, "charges_of_unlike_sites_e": {"Zn1": -0.56, "Zn2": -1.76, "Al1": 0.69, "Al2": 0.68, "Al3": 0.44}, "mean_basin_volumes_Å3": {"Ca": 14.7, "Zn": 25.5, "In": 28.6, "Al": 16.9}}, "ground_state": {"method": "r²SCAN", "program": "our DFT code", "energy_above_hull_meV_per_atom": 46, "magnetic_order": "none"}, "run_times": {"this_property": ["Our DFT code, r²SCAN single point with Bader charges (10 atoms, 432 k-points): 44 s on 4 vCPUs (AMD EPYC)."]}}